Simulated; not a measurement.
{"material": "amorphous Dy₀.₇Mg₀.₃O₁.₃₅ on GaN", "family": "amorphous insulators on GaN and silicon carbide", "design": {"channel": "GaN", "host": "Dy", "guest": "Mg", "share": 0.3, "nitrogen": 0}, "what": "one periodic stack of amorphous Dy₀.₇Mg₀.₃O₁.₃₅ and GaN(0001), with two interfaces", "formula": "Dy32Ga120Mg14H18N120O71", "method": "Quenched from the melt with the learned potential PET-MAD, and partly relaxed in r²SCAN (our DFT code) with the channel's inner planes held. The barriers use this stack's line-up, HSE06 edges for the channel, and dielectric-dependent PBE0 edges for the vibrating glass. The channel is two mirrored halves, whose backs are capped with hydrogen and face each other across a gap.", "check_against_measurements": {"summary": "Barriers for holes were compared with 18 photoemission values from three groups, mostly of simple oxides on GaN. A change of insulator within one group's values was 0.63 eV off, against 1.03 eV for predicting no change, but among the metal oxides alone it was hardly better than predicting no change. Barriers for electrons failed the same check (1.6 eV off, no better than no change), and oxynitrides, the interface's own dipole and the other properties are unchecked.", "properties": {"barrier for holes": {"bar": "missed, with an error in a change of 0.63 eV, where 0.5 was allowed and predicting no change gives 1.03", "least_change_taken_as_resolved": "0.65 eV"}}, "failed": {"barrier for electrons": "an error in a change of 1.63 eV, against a bar of 0.50 and 1.60 for predicting no change"}}, "known_limit": "Against 12 measured cases on GaN and SiC, ten of this method's conduction edges were within about 0.8 eV, as often high as low. MgO's was about 3 eV too low, and that of an oxide of Al and Ti 1.5 eV too high. So a change in the barrier for electrons between insulators was no better than predicting none. Where our DFT code holds a lanthanide's 4f shell in the core, it uses pslibrary's PAW files with an added f projector. That projector was set by agreement with VASP, so a repeat in VASP isn't wholly independent.", "caveats": ["The learned potential treated Dy as Y. DFT has Dy with its 4f shell in the core, so the edges leave out any 4f levels.", "By our own rule, a cell is partly crystallised if its cations' strongest Bragg peak is over half a perfect crystal's. Glassy ones have 0.15 to 0.4 of it, and some lie between.", "The hybrid's gaps of these glasses can miss those of real films by about 2 eV either way. Silica's is 9.9 eV against a measured 8.9 (Afanas'ev and Stesmans, 2000), and MgO's barriers on GaN are 2.3 eV for holes and 0.1 for electrons, against a measured 1.2 and 2.8 (Supardan and colleagues, 2019)."], "quench_ps": 13.8, "partly_crystallised": false, "strongest_bragg_peak_of_the_cations": 0.208, "barriers_ev": {"electrons": 1.0, "holes": 1.424}, "r2scan_gap_at_one_k_point_ev": 2.325, "largest_force_left_ev_angstrom": 0.415, "structure_from_learned_potential": {"lattice_angstrom": [[9.567, 5.524, 0.0], [-9.567, 5.524, 0.0], [0.0, 0.0, 47.457]], "sites_fractional": [["Ga", 0.0014, 0.504, 0.5902], ["Ga", 0.1705, 0.8371, 0.5938], ["Ga", 0.0055, 0.0031, 0.5901], ["Ga", 0.1698, 0.3365, 0.5918], ["Ga", 0.3354, 0.6705, 0.5909], ["Ga", 0.333, 0.171, 0.5902], ["Ga", 0.5032, 0.5029, 0.594], ["Ga", 0.674, 0.8396, 0.5916], ["Ga", 0.5043, 0.0067, 0.5893], ["Ga", 0.669, 0.3344, 0.5925], ["Ga", 0.8343, 0.6633, 0.5906], ["Ga", 0.8394, 0.1726, 0.5895], ["N", 0.1701, 0.6726, 0.5778], ["N", 0.3343, 0.0034, 0.5775], ["N", 0.168, 0.1714, 0.577], ["N", 0.3366, 0.503, 0.5787], ["N", 0.5047, 0.837, 0.5781], ["N", 0.5031, 0.3378, 0.5785], ["N", 0.668, 0.669, 0.5786], ["N", 0.8384, 0.0027, 0.5771], ["N", 0.6714, 0.1713, 0.5769], ["N", 0.8324, 0.498, 0.5769], ["N", 0.0031, 0.8337, 0.5784], ["N", 0.0068, 0.3393, 0.5771], ["Ga", 0.1672, 0.668, 0.5368], ["Ga", 0.3326, 0.9999, 0.5366], ["Ga", 0.1668, 0.1676, 0.5362], ["Ga", 0.334, 0.5001, 0.5372], ["Ga", 0.5008, 0.8336, 0.5367], ["Ga", 0.501, 0.3346, 0.5372], ["Ga", 0.6663, 0.6665, 0.5372], ["Ga", 0.8338, 0.9999, 0.5363], ["Ga", 0.6674, 0.168, 0.5362], ["Ga", 0.8328, 0.4991, 0.5363], ["Ga", 0.0009, 0.8331, 0.537], ["Ga", 0.0015, 0.3344, 0.5363], ["N", 0.0, 0.5, 0.523], ["N", 0.1667, 0.8333, 0.523], ["N", 0.0, 0.0, 0.523], ["N", 0.1667, 0.3333, 0.523], ["N", 0.3333, 0.6667, 0.523], ["N", 0.3333, 0.1667, 0.523], ["N", 0.5, 0.5, 0.523], ["N", 0.6667, 0.8333, 0.523], ["N", 0.5, 0.0, 0.523], ["N", 0.6667, 0.3333, 0.523], ["N", 0.8333, 0.6667, 0.523], ["N", 0.8333, 0.1667, 0.523], ["Ga", 0.0, 0.5, 0.4818], ["Ga", 0.1667, 0.8333, 0.4818], ["Ga", 0.0, 0.0, 0.4818], ["Ga", 0.1667, 0.3333, 0.4818], ["Ga", 0.3333, 0.6667, 0.4818], ["Ga", 0.3333, 0.1667, 0.4818], ["Ga", 0.5, 0.5, 0.4818], ["Ga", 0.6667, 0.8333, 0.4818], ["Ga", 0.5, 0.0, 0.4818], ["Ga", 0.6667, 0.3333, 0.4818], ["Ga", 0.8333, 0.6667, 0.4818], ["Ga", 0.8333, 0.1667, 0.4818], ["N", 0.1667, 0.6667, 0.4683], ["N", 0.3333, 1.0, 0.4683], ["N", 0.1667, 0.1667, 0.4683], ["N", 0.3333, 0.5, 0.4683], ["N", 0.5, 0.8333, 0.4683], ["N", 0.5, 0.3333, 0.4683], ["N", 0.6667, 0.6667, 0.4683], ["N", 0.8333, 1.0, 0.4683], ["N", 0.6667, 0.1667, 0.4683], ["N", 0.8333, 0.5, 0.4683], ["N", 0.0, 0.8333, 0.4683], ["N", 1.0, 0.3333, 0.4683], ["Ga", 0.1667, 0.6667, 0.427], ["Ga", 0.3333, 1.0, 0.427], ["Ga", 0.1667, 0.1667, 0.427], ["Ga", 0.3333, 0.5, 0.427], ["Ga", 0.5, 0.8333, 0.427], ["Ga", 0.5, 0.3333, 0.427], ["Ga", 0.6667, 0.6667, 0.427], ["Ga", 0.8333, 1.0, 0.427], ["Ga", 0.6667, 0.1667, 0.427], ["Ga", 0.8333, 0.5, 0.427], ["Ga", 0.0, 0.8333, 0.427], ["Ga", 1.0, 0.3333, 0.427], ["N", 0.0, 0.5, 0.4136], ["N", 0.1667, 0.8333, 0.4136], ["N", 0.0, 0.0, 0.4136], ["N", 0.1667, 0.3333, 0.4136], ["N", 0.3333, 0.6667, 0.4136], ["N", 0.3333, 0.1667, 0.4136], ["N", 0.5, 0.5, 0.4136], ["N", 0.6667, 0.8333, 0.4136], ["N", 0.5, 0.0, 0.4136], ["N", 0.6667, 0.3333, 0.4136], ["N", 0.8333, 0.6667, 0.4136], ["N", 0.8333, 0.1667, 0.4136], ["Ga", 0.0, 0.5, 0.3723], ["Ga", 0.1667, 0.8333, 0.3723], ["Ga", 0.0, 0.0, 0.3723], ["Ga", 0.1667, 0.3333, 0.3723], ["Ga", 0.3333, 0.6667, 0.3723], ["Ga", 0.3333, 0.1667, 0.3723], ["Ga", 0.5, 0.5, 0.3723], ["Ga", 0.6667, 0.8333, 0.3723], ["Ga", 0.5, 0.0, 0.3723], ["Ga", 0.6667, 0.3333, 0.3723], ["Ga", 0.8333, 0.6667, 0.3723], ["Ga", 0.8333, 0.1667, 0.3723], ["N", 0.1667, 0.6667, 0.3588], ["N", 0.3333, 1.0, 0.3588], ["N", 0.1667, 0.1667, 0.3588], ["N", 0.3333, 0.5, 0.3588], ["N", 0.5, 0.8333, 0.3588], ["N", 0.5, 0.3333, 0.3588], ["N", 0.6667, 0.6667, 0.3588], ["N", 0.8333, 1.0, 0.3588], ["N", 0.6667, 0.1667, 0.3588], ["N", 0.8333, 0.5, 0.3588], ["N", 0.0, 0.8333, 0.3588], ["N", 1.0, 0.3333, 0.3588], ["H", 0.3333, 1.0, 0.3373], ["H", 0.1667, 0.1667, 0.3373], ["H", 0.3333, 0.5, 0.3373], ["H", 0.5, 0.8333, 0.3373], ["H", 0.6667, 0.6667, 0.3373], ["H", 0.6667, 0.1667, 0.3373], ["H", 0.8333, 0.5, 0.3373], ["H", 0.0, 0.8333, 0.3373], ["H", 1.0, 0.3333, 0.3373], ["Ga", 0.9923, 0.4963, 0.9996], ["Ga", 0.1668, 0.8269, 0.9981], ["Ga", 0.9999, 0.0001, 0.9974], ["Ga", 0.1618, 0.3376, 0.9987], ["Ga", 0.3313, 0.6614, 0.0011], ["Ga", 0.3248, 0.1648, 0.9989], ["Ga", 0.4907, 0.491, 0.9995], ["Ga", 0.6648, 0.8263, 0.0013], ["Ga", 0.4966, 0.9943, 0.0015], ["Ga", 0.6632, 0.3326, 0.9992], ["Ga", 0.8281, 0.6623, 0.9966], ["Ga", 0.8298, 0.1641, 0.0075], ["N", 0.1623, 0.6607, 0.0136], ["N", 0.3293, 0.9982, 0.0127], ["N", 0.161, 0.1679, 0.0125], ["N", 0.3291, 0.4957, 0.0145], ["N", 0.4995, 0.8302, 0.0145], ["N", 0.4948, 0.3263, 0.0133], ["N", 0.6624, 0.6586, 0.0131], ["N", 0.8321, 0.9971, 0.0134], ["N", 0.663, 0.1652, 0.0139], ["N", 0.8276, 0.4983, 0.0131], ["N", 0.9976, 0.8305, 0.0113], ["N", 0.9949, 0.332, 0.0142], ["Ga", 0.1663, 0.6664, 0.0544], ["Ga", 0.3318, 0.9998, 0.0542], ["Ga", 0.166, 0.167, 0.0539], ["Ga", 0.3333, 0.4995, 0.0549], ["Ga", 0.4998, 0.8325, 0.0551], ["Ga", 0.4991, 0.3324, 0.0543], ["Ga", 0.6665, 0.6644, 0.0542], ["Ga", 0.8339, 0.9979, 0.0554], ["Ga", 0.6647, 0.1671, 0.0556], ["Ga", 0.8326, 0.5005, 0.0541], ["Ga", 0.9995, 0.8323, 0.0532], ["Ga", 0.0019, 0.3355, 0.0555], ["N", 0.0, 0.5, 0.0682], ["N", 0.1667, 0.8333, 0.0682], ["N", 0.0, 0.0, 0.0682], ["N", 0.1667, 0.3333, 0.0682], ["N", 0.3333, 0.6667, 0.0682], ["N", 0.3333, 0.1667, 0.0682], ["N", 0.5, 0.5, 0.0682], ["N", 0.6667, 0.8333, 0.0682], ["N", 0.5, 0.0, 0.0682], ["N", 0.6667, 0.3333, 0.0682], ["N", 0.8333, 0.6667, 0.0682], ["N", 0.8333, 0.1667, 0.0682], ["Ga", 0.0, 0.5, 0.1095], ["Ga", 0.1667, 0.8333, 0.1095], ["Ga", 0.0, 0.0, 0.1095], ["Ga", 0.1667, 0.3333, 0.1095], ["Ga", 0.3333, 0.6667, 0.1095], ["Ga", 0.3333, 0.1667, 0.1095], ["Ga", 0.5, 0.5, 0.1095], ["Ga", 0.6667, 0.8333, 0.1095], ["Ga", 0.5, 0.0, 0.1095], ["Ga", 0.6667, 0.3333, 0.1095], ["Ga", 0.8333, 0.6667, 0.1095], ["Ga", 0.8333, 0.1667, 0.1095], ["N", 0.1667, 0.6667, 0.1229], ["N", 0.3333, 1.0, 0.1229], ["N", 0.1667, 0.1667, 0.1229], ["N", 0.3333, 0.5, 0.1229], ["N", 0.5, 0.8333, 0.1229], ["N", 0.5, 0.3333, 0.1229], ["N", 0.6667, 0.6667, 0.1229], ["N", 0.8333, 1.0, 0.1229], ["N", 0.6667, 0.1667, 0.1229], ["N", 0.8333, 0.5, 0.1229], ["N", 0.0, 0.8333, 0.1229], ["N", 1.0, 0.3333, 0.1229], ["Ga", 0.1667, 0.6667, 0.1642], ["Ga", 0.3333, 1.0, 0.1642], ["Ga", 0.1667, 0.1667, 0.1642], ["Ga", 0.3333, 0.5, 0.1642], ["Ga", 0.5, 0.8333, 0.1642], ["Ga", 0.5, 0.3333, 0.1642], ["Ga", 0.6667, 0.6667, 0.1642], ["Ga", 0.8333, 1.0, 0.1642], ["Ga", 0.6667, 0.1667, 0.1642], ["Ga", 0.8333, 0.5, 0.1642], ["Ga", 0.0, 0.8333, 0.1642], ["Ga", 1.0, 0.3333, 0.1642], ["N", 0.0, 0.5, 0.1777], ["N", 0.1667, 0.8333, 0.1777], ["N", 0.0, 0.0, 0.1777], ["N", 0.1667, 0.3333, 0.1777], ["N", 0.3333, 0.6667, 0.1777], ["N", 0.3333, 0.1667, 0.1777], ["N", 0.5, 0.5, 0.1777], ["N", 0.6667, 0.8333, 0.1777], ["N", 0.5, 0.0, 0.1777], ["N", 0.6667, 0.3333, 0.1777], ["N", 0.8333, 0.6667, 0.1777], ["N", 0.8333, 0.1667, 0.1777], ["Ga", 0.0, 0.5, 0.2189], ["Ga", 0.1667, 0.8333, 0.2189], ["Ga", 0.0, 0.0, 0.2189], ["Ga", 0.1667, 0.3333, 0.2189], ["Ga", 0.3333, 0.6667, 0.2189], ["Ga", 0.3333, 0.1667, 0.2189], ["Ga", 0.5, 0.5, 0.2189], ["Ga", 0.6667, 0.8333, 0.2189], ["Ga", 0.5, 0.0, 0.2189], ["Ga", 0.6667, 0.3333, 0.2189], ["Ga", 0.8333, 0.6667, 0.2189], ["Ga", 0.8333, 0.1667, 0.2189], ["N", 0.1667, 0.6667, 0.2324], ["N", 0.3333, 1.0, 0.2324], ["N", 0.1667, 0.1667, 0.2324], ["N", 0.3333, 0.5, 0.2324], ["N", 0.5, 0.8333, 0.2324], ["N", 0.5, 0.3333, 0.2324], ["N", 0.6667, 0.6667, 0.2324], ["N", 0.8333, 1.0, 0.2324], ["N", 0.6667, 0.1667, 0.2324], ["N", 0.8333, 0.5, 0.2324], ["N", 0.0, 0.8333, 0.2324], ["N", 1.0, 0.3333, 0.2324], ["H", 0.3333, 1.0, 0.2539], ["H", 0.1667, 0.1667, 0.2539], ["H", 0.3333, 0.5, 0.2539], ["H", 0.5, 0.8333, 0.2539], ["H", 0.6667, 0.6667, 0.2539], ["H", 0.6667, 0.1667, 0.2539], ["H", 0.8333, 0.5, 0.2539], ["H", 0.0, 0.8333, 0.2539], ["H", 1.0, 0.3333, 0.2539], ["O", 0.1942, 0.8583, 0.6327], ["Dy", 0.5091, 0.6888, 0.6584], ["O", 0.1413, 0.9651, 0.8948], ["O", 0.7712, 0.0788, 0.9189], ["O", 0.0116, 0.9969, 0.7462], ["O", 0.3685, 0.4562, 0.8473], ["O", 0.2821, 0.6504, 0.811], ["O", 0.4915, 0.5071, 0.633], ["O", 0.9963, 0.3932, 0.6851], ["O", 0.3771, 0.1284, 0.68], ["O", 0.7033, 0.737, 0.6836], ["O", 0.4929, 0.1144, 0.8976], ["O", 0.4038, 0.5925, 0.7571], ["Dy", 0.2595, 0.3091, 0.935], ["Mg", 0.8021, 0.696, 0.8821], ["Dy", 0.0314, 0.8452, 0.9341], ["O", 0.2894, 0.8954, 0.8471], ["O", 0.3337, 0.679, 0.6303], ["Dy", 0.0971, 0.8938, 0.8385], ["O", 0.0517, 0.3356, 0.7385], ["O", 0.1498, 0.367, 0.9611], ["Mg", 0.8197, 0.9589, 0.939], ["O", 0.5828, 0.8919, 0.7979], ["O", 0.6681, 0.8213, 0.9626], ["Dy", 0.3503, 0.3366, 0.662], ["Dy", 0.0829, 0.6007, 0.793], ["Dy", 0.1498, 0.4984, 0.6535], ["Mg", 0.3223, 0.0341, 0.8764], ["Mg", 0.3583, 0.855, 0.6464], ["O", 0.6557, 0.3172, 0.9603], ["O", 0.7701, 0.1112, 0.8574], ["Dy", 0.1643, 0.2496, 0.8508], ["Dy", 0.734, 0.9035, 0.8332], ["O", 0.6541, 0.3848, 0.8423], ["Dy", 0.8374, 0.9166, 0.7136], ["O", 0.4979, 0.8677, 0.6735], ["O", 0.8152, 0.5096, 0.6888], ["Mg", 0.0008, 0.1579, 0.6459], ["O", 0.9596, 0.5953, 0.7543], ["Dy", 0.8741, 0.8212, 0.6521], ["O", 0.6946, 0.2477, 0.7283], ["Dy", 0.0285, 0.192, 0.7723], ["O", 0.9748, 0.4879, 0.9613], ["Dy", 0.4099, 0.6319, 0.8775], ["O", 0.0853, 0.7971, 0.7979], ["O", 0.6942, 0.8554, 0.6313], ["Mg", 0.9961, 0.0131, 0.8881], ["Dy", 0.677, 0.5601, 0.7077], ["O", 0.1751, 0.8103, 0.9595], ["Dy", 0.6487, 0.0896, 0.7647], ["O", 0.5296, 0.7789, 0.9119], ["Dy", 0.438, 0.2479, 0.782], ["Mg", 0.8306, 0.4837, 0.6478], ["O", 0.8749, 0.0751, 0.6808], ["Dy", 0.9001, 0.4282, 0.7218], ["O", 0.1673, 0.3304, 0.6323], ["O", 0.9972, 0.5087, 0.6284], ["O", 0.2085, 0.5901, 0.8922], ["O", 0.3457, 0.6713, 0.9629], ["Dy", 0.6064, 0.6238, 0.9341], ["Mg", 0.1874, 0.0079, 0.653], ["O", 0.0776, 0.2171, 0.8944], ["O", 0.3271, 0.1772, 0.6292], ["Dy", 0.2102, 0.0891, 0.7195], ["Dy", 0.4795, 0.1422, 0.9422], ["O", 0.9409, 0.4782, 0.8246], ["Dy", 0.2988, 0.4301, 0.7267], ["O", 0.4719, 0.3814, 0.7072], ["O", 0.9912, 0.0002, 0.9588], ["O", 0.3975, 0.1166, 0.7444], ["O", 0.7573, 0.7171, 0.7396], ["Dy", 0.9458, 0.788, 0.7654], ["O", 0.8336, 0.6464, 0.6291], ["Mg", 0.0073, 0.243, 0.7015], ["O", 0.5421, 0.475, 0.7922], ["Dy", 0.6021, 0.9903, 0.8898], ["O", 0.3106, 0.1626, 0.9592], ["O", 0.6657, 0.6788, 0.8521], ["O", 0.6825, 0.5224, 0.903], ["O", 0.8797, 0.3851, 0.8923], ["Mg", 0.9017, 0.2249, 0.8948], ["Dy", 0.6872, 0.0338, 0.6551], ["Mg", 0.5076, 0.8304, 0.9497], ["O", 0.4124, 0.4626, 0.9049], ["O", 0.2579, 0.2597, 0.7567], ["Dy", 0.3507, 0.4999, 0.8022], ["O", 0.8381, 0.1861, 0.789], ["Dy", 0.8168, 0.4698, 0.9304], ["O", 0.0427, 0.9266, 0.6864], ["Mg", 0.5153, 0.2149, 0.7124], ["O", 0.0247, 0.0098, 0.6296], ["O", 0.7958, 0.79, 0.7971], ["Mg", 0.4884, 0.1719, 0.6438], ["Dy", 0.0232, 0.5716, 0.8711], ["O", 0.5289, 0.838, 0.8547], ["O", 0.7007, 0.9453, 0.741], ["O", 0.6633, 0.3255, 0.6317], ["Dy", 0.1633, 0.6137, 0.9382], ["O", 0.004, 0.6569, 0.9121], ["O", 0.9825, 0.015, 0.8455], ["Dy", 0.6153, 0.759, 0.7676], ["O", 0.1504, 0.3132, 0.8074], ["O", 0.3331, 0.5201, 0.6819], ["Dy", 0.7578, 0.2645, 0.8276], ["O", 0.8487, 0.8497, 0.9081], ["Mg", 0.409, 0.8422, 0.8247], ["Dy", 0.504, 0.3835, 0.8708], ["O", 0.93, 0.6993, 0.8533], ["O", 0.8529, 0.1706, 0.6274], ["O", 0.3145, 0.1816, 0.8538], ["O", 0.5771, 0.18, 0.7972], ["O", 0.4643, 0.465, 0.9615], ["O", 0.5102, 0.022, 0.6284], ["Dy", 0.7376, 0.584, 0.8216], ["O", 0.1744, 0.2341, 0.6934], ["O", 0.5082, 0.9921, 0.9628], ["O", 0.8154, 0.6537, 0.9573]]}, "structure_after_r2scan": {"lattice_angstrom": [[9.567, 5.524, 0.0], [-9.567, 5.524, 0.0], [0.0, 0.0, 47.457]], "sites_fractional": [["Ga", 0.9943, 0.4998, 0.5916], ["Ga", 0.1679, 0.8312, 0.5921], ["Ga", 0.9987, 0.9979, 0.5893], ["Ga", 0.166, 0.3305, 0.592], ["Ga", 0.331, 0.6658, 0.5904], ["Ga", 0.3308, 0.1668, 0.5926], ["Ga", 0.4975, 0.497, 0.5947], ["Ga", 0.668, 0.836, 0.5915], ["Ga", 0.5025, 0.0055, 0.5908], ["Ga", 0.6654, 0.3325, 0.5929], ["Ga", 0.8309, 0.661, 0.5914], ["Ga", 0.8329, 0.1684, 0.5909], ["N", 0.1641, 0.6649, 0.5776], ["N", 0.3333, 0.0021, 0.5781], ["N", 0.1666, 0.1666, 0.5778], ["N", 0.3322, 0.498, 0.5788], ["N", 0.5001, 0.8349, 0.5784], ["N", 0.4979, 0.333, 0.5791], ["N", 0.6632, 0.6651, 0.5792], ["N", 0.8327, 0.9999, 0.5771], ["N", 0.6679, 0.1692, 0.5774], ["N", 0.8288, 0.4967, 0.5772], ["N", 0.9995, 0.8299, 0.5781], ["N", 0.0021, 0.3351, 0.5783], ["Ga", 0.1659, 0.6664, 0.5367], ["Ga", 0.3333, 0.0006, 0.5369], ["Ga", 0.1675, 0.1673, 0.5366], ["Ga", 0.3336, 0.4994, 0.5372], ["Ga", 0.5003, 0.8339, 0.5368], ["Ga", 0.5, 0.3336, 0.5376], ["Ga", 0.6657, 0.6659, 0.5374], ["Ga", 0.8329, 1.0, 0.5363], ["Ga", 0.6669, 0.1676, 0.5366], ["Ga", 0.8324, 0.499, 0.5366], ["Ga", 1.0, 0.8321, 0.5368], ["Ga", 0.0007, 0.3339, 0.537], ["N", 0.0, 0.5, 0.523], ["N", 0.1667, 0.8333, 0.523], ["N", 0.0, 0.0, 0.523], ["N", 0.1667, 0.3333, 0.523], ["N", 0.3333, 0.6667, 0.523], ["N", 0.3333, 0.1667, 0.523], ["N", 0.5, 0.5, 0.523], ["N", 0.6667, 0.8333, 0.523], ["N", 0.5, 0.0, 0.523], ["N", 0.6667, 0.3333, 0.523], ["N", 0.8333, 0.6667, 0.523], ["N", 0.8333, 0.1667, 0.523], ["Ga", 0.0, 0.5, 0.4818], ["Ga", 0.1667, 0.8333, 0.4818], ["Ga", 0.0, 0.0, 0.4818], ["Ga", 0.1667, 0.3333, 0.4818], ["Ga", 0.3333, 0.6667, 0.4818], ["Ga", 0.3333, 0.1667, 0.4818], ["Ga", 0.5, 0.5, 0.4818], ["Ga", 0.6667, 0.8333, 0.4818], ["Ga", 0.5, 0.0, 0.4818], ["Ga", 0.6667, 0.3333, 0.4818], ["Ga", 0.8333, 0.6667, 0.4818], ["Ga", 0.8333, 0.1667, 0.4818], ["N", 0.1667, 0.6667, 0.4683], ["N", 0.3333, 1.0, 0.4683], ["N", 0.1667, 0.1667, 0.4683], ["N", 0.3333, 0.5, 0.4683], ["N", 0.5, 0.8333, 0.4683], ["N", 0.5, 0.3333, 0.4683], ["N", 0.6667, 0.6667, 0.4683], ["N", 0.8333, 1.0, 0.4683], ["N", 0.6667, 0.1667, 0.4683], ["N", 0.8333, 0.5, 0.4683], ["N", 0.0, 0.8333, 0.4683], ["N", 1.0, 0.3333, 0.4683], ["Ga", 0.1667, 0.6667, 0.427], ["Ga", 0.3333, 1.0, 0.427], ["Ga", 0.1667, 0.1667, 0.427], ["Ga", 0.3333, 0.5, 0.427], ["Ga", 0.5, 0.8333, 0.427], ["Ga", 0.5, 0.3333, 0.427], ["Ga", 0.6667, 0.6667, 0.427], ["Ga", 0.8333, 1.0, 0.427], ["Ga", 0.6667, 0.1667, 0.427], ["Ga", 0.8333, 0.5, 0.427], ["Ga", 0.0, 0.8333, 0.427], ["Ga", 1.0, 0.3333, 0.427], ["N", 0.0, 0.5, 0.4136], ["N", 0.1667, 0.8333, 0.4136], ["N", 0.0, 0.0, 0.4136], ["N", 0.1667, 0.3333, 0.4136], ["N", 0.3333, 0.6667, 0.4136], ["N", 0.3333, 0.1667, 0.4136], ["N", 0.5, 0.5, 0.4136], ["N", 0.6667, 0.8333, 0.4136], ["N", 0.5, 0.0, 0.4136], ["N", 0.6667, 0.3333, 0.4136], ["N", 0.8333, 0.6667, 0.4136], ["N", 0.8333, 0.1667, 0.4136], ["Ga", 0.0, 0.5, 0.3723], ["Ga", 0.1667, 0.8333, 0.3723], ["Ga", 0.0, 0.0, 0.3723], ["Ga", 0.1667, 0.3333, 0.3723], ["Ga", 0.3333, 0.6667, 0.3723], ["Ga", 0.3333, 0.1667, 0.3723], ["Ga", 0.5, 0.5, 0.3723], ["Ga", 0.6667, 0.8333, 0.3723], ["Ga", 0.5, 0.0, 0.3723], ["Ga", 0.6667, 0.3333, 0.3723], ["Ga", 0.8333, 0.6667, 0.3723], ["Ga", 0.8333, 0.1667, 0.3723], ["N", 0.1667, 0.6667, 0.3588], ["N", 0.3333, 1.0, 0.3588], ["N", 0.1667, 0.1667, 0.3588], ["N", 0.3333, 0.5, 0.3588], ["N", 0.5, 0.8333, 0.3588], ["N", 0.5, 0.3333, 0.3588], ["N", 0.6667, 0.6667, 0.3588], ["N", 0.8333, 1.0, 0.3588], ["N", 0.6667, 0.1667, 0.3588], ["N", 0.8333, 0.5, 0.3588], ["N", 0.0, 0.8333, 0.3588], ["N", 1.0, 0.3333, 0.3588], ["H", 0.3333, 1.0, 0.3373], ["H", 0.1667, 0.1667, 0.3373], ["H", 0.3333, 0.5, 0.3373], ["H", 0.5, 0.8333, 0.3373], ["H", 0.6667, 0.6667, 0.3373], ["H", 0.6667, 0.1667, 0.3373], ["H", 0.8333, 0.5, 0.3373], ["H", 0.0, 0.8333, 0.3373], ["H", 1.0, 0.3333, 0.3373], ["Ga", 0.9978, 0.5002, 0.9996], ["Ga", 0.1711, 0.8323, 0.9987], ["Ga", 0.0054, 0.0018, 0.9981], ["Ga", 0.1666, 0.3386, 0.9978], ["Ga", 0.3386, 0.6663, 0.0005], ["Ga", 0.3302, 0.1676, 0.9974], ["Ga", 0.4956, 0.4948, 0.999], ["Ga", 0.671, 0.8312, 0.0007], ["Ga", 0.5009, 0.9989, 0.0012], ["Ga", 0.6687, 0.3367, 0.9987], ["Ga", 0.8312, 0.6653, 0.9969], ["Ga", 0.8342, 0.1672, 0.0069], ["N", 0.1688, 0.6652, 0.0132], ["N", 0.3341, 0.0029, 0.0126], ["N", 0.1675, 0.1705, 0.0122], ["N", 0.3331, 0.4985, 0.0139], ["N", 0.5052, 0.835, 0.0141], ["N", 0.4988, 0.3294, 0.0125], ["N", 0.665, 0.6622, 0.0131], ["N", 0.8375, 0.0007, 0.0134], ["N", 0.6676, 0.169, 0.0137], ["N", 0.8326, 0.5013, 0.0131], ["N", 0.0009, 0.8318, 0.0117], ["N", 0.0003, 0.3349, 0.0136], ["Ga", 0.1672, 0.6669, 0.0542], ["Ga", 0.3325, 0.0007, 0.0541], ["Ga", 0.1674, 0.1677, 0.0536], ["Ga", 0.3336, 0.4998, 0.0545], ["Ga", 0.5004, 0.8331, 0.0549], ["Ga", 0.4993, 0.3326, 0.0538], ["Ga", 0.6666, 0.6649, 0.0541], ["Ga", 0.8343, 0.9984, 0.0553], ["Ga", 0.6653, 0.1676, 0.0554], ["Ga", 0.8331, 0.5009, 0.0541], ["Ga", 0.9998, 0.8323, 0.0534], ["Ga", 0.0027, 0.3359, 0.0552], ["N", 0.0, 0.5, 0.0682], ["N", 0.1667, 0.8333, 0.0682], ["N", 0.0, 0.0, 0.0682], ["N", 0.1667, 0.3333, 0.0682], ["N", 0.3333, 0.6667, 0.0682], ["N", 0.3333, 0.1667, 0.0682], ["N", 0.5, 0.5, 0.0682], ["N", 0.6667, 0.8333, 0.0682], ["N", 0.5, 0.0, 0.0682], ["N", 0.6667, 0.3333, 0.0682], ["N", 0.8333, 0.6667, 0.0682], ["N", 0.8333, 0.1667, 0.0682], ["Ga", 0.0, 0.5, 0.1095], ["Ga", 0.1667, 0.8333, 0.1095], ["Ga", 0.0, 0.0, 0.1095], ["Ga", 0.1667, 0.3333, 0.1095], ["Ga", 0.3333, 0.6667, 0.1095], ["Ga", 0.3333, 0.1667, 0.1095], ["Ga", 0.5, 0.5, 0.1095], ["Ga", 0.6667, 0.8333, 0.1095], ["Ga", 0.5, 0.0, 0.1095], ["Ga", 0.6667, 0.3333, 0.1095], ["Ga", 0.8333, 0.6667, 0.1095], ["Ga", 0.8333, 0.1667, 0.1095], ["N", 0.1667, 0.6667, 0.1229], ["N", 0.3333, 1.0, 0.1229], ["N", 0.1667, 0.1667, 0.1229], ["N", 0.3333, 0.5, 0.1229], ["N", 0.5, 0.8333, 0.1229], ["N", 0.5, 0.3333, 0.1229], ["N", 0.6667, 0.6667, 0.1229], ["N", 0.8333, 1.0, 0.1229], ["N", 0.6667, 0.1667, 0.1229], ["N", 0.8333, 0.5, 0.1229], ["N", 0.0, 0.8333, 0.1229], ["N", 1.0, 0.3333, 0.1229], ["Ga", 0.1667, 0.6667, 0.1642], ["Ga", 0.3333, 1.0, 0.1642], ["Ga", 0.1667, 0.1667, 0.1642], ["Ga", 0.3333, 0.5, 0.1642], ["Ga", 0.5, 0.8333, 0.1642], ["Ga", 0.5, 0.3333, 0.1642], ["Ga", 0.6667, 0.6667, 0.1642], ["Ga", 0.8333, 1.0, 0.1642], ["Ga", 0.6667, 0.1667, 0.1642], ["Ga", 0.8333, 0.5, 0.1642], ["Ga", 0.0, 0.8333, 0.1642], ["Ga", 1.0, 0.3333, 0.1642], ["N", 0.0, 0.5, 0.1777], ["N", 0.1667, 0.8333, 0.1777], ["N", 0.0, 0.0, 0.1777], ["N", 0.1667, 0.3333, 0.1777], ["N", 0.3333, 0.6667, 0.1777], ["N", 0.3333, 0.1667, 0.1777], ["N", 0.5, 0.5, 0.1777], ["N", 0.6667, 0.8333, 0.1777], ["N", 0.5, 0.0, 0.1777], ["N", 0.6667, 0.3333, 0.1777], ["N", 0.8333, 0.6667, 0.1777], ["N", 0.8333, 0.1667, 0.1777], ["Ga", 0.0, 0.5, 0.2189], ["Ga", 0.1667, 0.8333, 0.2189], ["Ga", 0.0, 0.0, 0.2189], ["Ga", 0.1667, 0.3333, 0.2189], ["Ga", 0.3333, 0.6667, 0.2189], ["Ga", 0.3333, 0.1667, 0.2189], ["Ga", 0.5, 0.5, 0.2189], ["Ga", 0.6667, 0.8333, 0.2189], ["Ga", 0.5, 0.0, 0.2189], ["Ga", 0.6667, 0.3333, 0.2189], ["Ga", 0.8333, 0.6667, 0.2189], ["Ga", 0.8333, 0.1667, 0.2189], ["N", 0.1667, 0.6667, 0.2324], ["N", 0.3333, 1.0, 0.2324], ["N", 0.1667, 0.1667, 0.2324], ["N", 0.3333, 0.5, 0.2324], ["N", 0.5, 0.8333, 0.2324], ["N", 0.5, 0.3333, 0.2324], ["N", 0.6667, 0.6667, 0.2324], ["N", 0.8333, 1.0, 0.2324], ["N", 0.6667, 0.1667, 0.2324], ["N", 0.8333, 0.5, 0.2324], ["N", 0.0, 0.8333, 0.2324], ["N", 1.0, 0.3333, 0.2324], ["H", 0.3333, 1.0, 0.2539], ["H", 0.1667, 0.1667, 0.2539], ["H", 0.3333, 0.5, 0.2539], ["H", 0.5, 0.8333, 0.2539], ["H", 0.6667, 0.6667, 0.2539], ["H", 0.6667, 0.1667, 0.2539], ["H", 0.8333, 0.5, 0.2539], ["H", 0.0, 0.8333, 0.2539], ["H", 1.0, 0.3333, 0.2539], ["O", 0.1939, 0.8463, 0.6304], ["Dy", 0.4972, 0.674, 0.6579], ["O", 0.2045, 0.0236, 0.891], ["O", 0.8026, 0.1016, 0.9201], ["O", 0.152, 0.0082, 0.7458], ["O", 0.404, 0.5097, 0.8439], ["O", 0.3373, 0.6949, 0.8], ["O", 0.4721, 0.4874, 0.6335], ["O", 0.0175, 0.4063, 0.6883], ["O", 0.4537, 0.1846, 0.6878], ["O", 0.6772, 0.7126, 0.6843], ["O", 0.5315, 0.1273, 0.8961], ["O", 0.5216, 0.6436, 0.7483], ["Dy", 0.2868, 0.3307, 0.9326], ["Mg", 0.8464, 0.7301, 0.8844], ["Dy", 0.0904, 0.9027, 0.9307], ["O", 0.3489, 0.9515, 0.841], ["O", 0.326, 0.67, 0.6298], ["Dy", 0.1419, 0.9202, 0.8372], ["O", 0.1042, 0.4207, 0.7453], ["O", 0.162, 0.3634, 0.96], ["Mg", 0.8438, 0.9716, 0.9382], ["O", 0.6605, 0.9459, 0.7948], ["O", 0.684, 0.8351, 0.9619], ["Dy", 0.3456, 0.3311, 0.6661], ["Dy", 0.1081, 0.575, 0.7932], ["Dy", 0.1417, 0.4881, 0.6519], ["Mg", 0.3866, 0.0949, 0.8696], ["Mg", 0.3544, 0.8478, 0.6461], ["O", 0.6677, 0.3264, 0.9597], ["O", 0.8238, 0.1276, 0.8591], ["Dy", 0.2129, 0.2954, 0.8472], ["Dy", 0.7766, 0.9219, 0.8322], ["O", 0.6937, 0.4103, 0.8384], ["Dy", 0.9978, 0.995, 0.7126], ["O", 0.4823, 0.851, 0.6748], ["O", 0.7691, 0.4803, 0.6964], ["Mg", 0.9875, 0.1497, 0.646], ["O", 0.9851, 0.6089, 0.7586], ["Dy", 0.8468, 0.8134, 0.6536], ["O", 0.7814, 0.2542, 0.724], ["Dy", 0.0687, 0.2516, 0.7724], ["O", 0.9897, 0.5013, 0.9613], ["Dy", 0.429, 0.6652, 0.8769], ["O", 0.081, 0.767, 0.8044], ["O", 0.6775, 0.848, 0.6315], ["Mg", 0.0423, 0.0539, 0.8834], ["Dy", 0.6697, 0.5915, 0.7181], ["O", 0.1901, 0.8278, 0.9601], ["Dy", 0.7097, 0.1525, 0.7676], ["O", 0.5622, 0.8044, 0.9107], ["Dy", 0.5228, 0.2923, 0.8026], ["Mg", 0.8134, 0.4834, 0.65], ["O", 0.8821, 0.0657, 0.6817], ["Dy", 0.9409, 0.4753, 0.7219], ["O", 0.1584, 0.3164, 0.6334], ["O", 0.979, 0.4997, 0.6301], ["O", 0.2379, 0.6338, 0.8941], ["O", 0.362, 0.6837, 0.9622], ["Dy", 0.619, 0.6353, 0.9343], ["Mg", 0.1611, 0.9841, 0.6463], ["O", 0.1215, 0.2554, 0.8915], ["O", 0.3225, 0.1632, 0.6329], ["Dy", 0.3446, 0.1985, 0.7323], ["Dy", 0.4978, 0.1531, 0.9398], ["O", 0.9808, 0.5103, 0.8306], ["Dy", 0.3187, 0.4804, 0.7263], ["O", 0.4632, 0.4087, 0.7096], ["O", 0.0063, 0.0014, 0.9597], ["O", 0.5413, 0.2353, 0.7538], ["O", 0.8484, 0.7912, 0.7354], ["Dy", 0.0109, 0.8134, 0.7658], ["O", 0.8254, 0.6457, 0.6301], ["Mg", 0.9491, 0.2284, 0.7095], ["O", 0.6025, 0.5152, 0.7988], ["Dy", 0.6433, 0.0123, 0.8883], ["O", 0.3209, 0.1658, 0.9569], ["O", 0.7182, 0.6992, 0.8513], ["O", 0.7114, 0.5546, 0.9024], ["O", 0.9063, 0.4062, 0.8936], ["Mg", 0.9402, 0.2511, 0.8973], ["Dy", 0.6795, 0.0155, 0.6583], ["Mg", 0.5247, 0.8458, 0.9484], ["O", 0.4405, 0.4947, 0.9022], ["O", 0.309, 0.3387, 0.7638], ["Dy", 0.4072, 0.5363, 0.7961], ["O", 0.8981, 0.2832, 0.7903], ["Dy", 0.8315, 0.4908, 0.9314], ["O", 0.0405, 0.8983, 0.6784], ["Mg", 0.6256, 0.2847, 0.7109], ["O", 0.0059, 0.0001, 0.6284], ["O", 0.8475, 0.8237, 0.7954], ["Mg", 0.495, 0.1739, 0.6476], ["Dy", 0.0485, 0.5985, 0.8736], ["O", 0.5673, 0.8597, 0.8516], ["O", 0.8827, 0.0737, 0.746], ["O", 0.6581, 0.3273, 0.6317], ["Dy", 0.1771, 0.639, 0.9392], ["O", 0.0198, 0.6887, 0.914], ["O", 0.0408, 0.0551, 0.8413], ["Dy", 0.7161, 0.8441, 0.7622], ["O", 0.1789, 0.3826, 0.809], ["O", 0.3175, 0.512, 0.6806], ["Dy", 0.8112, 0.2921, 0.8331], ["O", 0.9042, 0.897, 0.906], ["Mg", 0.4647, 0.8864, 0.8192], ["Dy", 0.5643, 0.4696, 0.8643], ["O", 0.9788, 0.7413, 0.8571], ["O", 0.8362, 0.1606, 0.6291], ["O", 0.3843, 0.2449, 0.8438], ["O", 0.6214, 0.1716, 0.8079], ["O", 0.473, 0.4729, 0.9605], ["O", 0.5107, 0.0197, 0.6304], ["Dy", 0.8247, 0.6272, 0.8204], ["O", 0.1669, 0.2253, 0.7073], ["O", 0.5174, 0.0028, 0.9625], ["O", 0.8059, 0.6477, 0.9584]]}, "definitions": "The barrier for holes is the channel's valence edge less the insulator's, and that for electrons is the insulator's conduction edge less the channel's. By our own rule, the glass's valence edge passes over one filled level for every 20 anions, which in oxides usually puts it 0.2 to 0.7 eV under the highest, and with nitrogen can put it further. Its conduction edge passes over up to as many empty levels that are spread over fewer than ten atoms.", "run_times": ["r²SCAN and HSE06 on the channel's crystal in our DFT code (4 atoms): 11 s on 16 vCPUs (Intel Xeon).", "melt, quench and vibrations of the glass with PET-MAD, 6 runs (101 atoms): 882 to 2,712 s each on 4 vCPUs (AMD EPYC, Intel Xeon).", "r²SCAN relaxation of the glass in our DFT code, 6 runs (101 atoms): 106 to 504 s each on 16 vCPUs (AMD EPYC, Intel Xeon).", "levels of the glass in our DFT code, once with HSE06 and twice with dielectric-dependent PBE0, 6 runs (101 atoms): 203 to 520 s each on 16 vCPUs (AMD EPYC, Intel Xeon).", "melt and quench of the insulator on the channel with PET-MAD, 10 runs (285 atoms): 888 to 1,859 s each on 16 vCPUs (AMD EPYC, Intel Xeon).", "r²SCAN relaxation of the stack in our DFT code, 10 runs (375 atoms): 327 to 2,000 s each on 16 vCPUs (AMD EPYC, Intel Xeon)."]}